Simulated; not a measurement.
{"step": "SiH3Cl* → SiH3* + Cl*", "covered_by": "Cl*, 14 in the cell, or 8.9 a nm²", "face": "IrSi(011)", "about": "Part of a network of reactions for the thermal atomic layer deposition of IrSi on itself. The slab was cut from the crystal at rev-vdW-DF2's lattice (a = 5.556, b = 3.295, c = 6.265 Å), and is 7.4 Å thick, with its lowest 50% of atoms held and Si outermost. In rev-vdW-DF2 it had the lowest surface energy, by only 1 to 3%, of 38 endings of 9 low-index faces that aren't polar, each in its smallest cell, at chemical potentials midway between those of the film's equilibria with its two neighbouring solids. In rev-vdW-DF2's tests of this slab with Cl, CO and an adatom, a finer k-mesh than the energies' moved an energy of adsorption by up to 0.03 eV (1.6%), and more held layers by 0.07 eV (4.1%), where the percentages are of those energies' mean size.", "method": "Plane-wave PAW DFT in our DFT code. rev-vdW-DF2 made the structures and vibrations, from starts that learned potentials proposed, and r²SCAN+rVV10, optB88-vdW and RPBE are single points on those structures. optB88-vdW is close kin to rev-vdW-DF2, so their agreement shows little. RPBE has no dispersion, so it binds large fragments too weakly, to the slab and to each other. A star marks what is adsorbed. Energies are electronic, with no zero-point energy unless they say so. PET-MAD ran with D3 dispersion. The slab is Ir48Si48, with its lowest 48 atoms held, in a cell of 1.57 nm² by 25 Å, with a dipole correction. Its k-mesh is 2×2 shifted for structures and 2×2 shifted for energies, which are extrapolated from a Gaussian smearing of 0.2 eV. Each energy had a search for lower electronic states. rev-vdW-DF2's also tested for a magnet, and the other methods have spin only where it found one. In a bond or a structure the slab's atoms are marked (s) and the layer's (l), and z is from the slab's highest atom under the layer alone. Atoms count as bonded within 1.22 times the sum of their covalent radii plus 0.1 Å, and hollows of different stacking aren't told apart. Wavenumbers are with the slab held still, so by the reduced mass the stretch of a bond to one of its atoms is too low, by up to about half where that atom is much the lighter. The layer is held still too, so the stretch of a heavy atom's bond to one of its light atoms can be several times too low. The layer's copies are spectators, and whatever the equation names is added to them. Every structure has that same count, which stay whole on the slab but are arranged anew, and its energy is taken against the layer alone, as its own search arranged it, which needn't be the lowest way. What is added can squeeze the spectators into the rest of a small cell, which can cost more than on a wide face at this coverage. Only a metal atom that is added, bare or in a complex, may bond to spectators, and not if one of its ligands is their like. Any other bond to one counts as another species, and so as another step. Whether such a layer would form, or last at a process's temperature, isn't tested here. Each reactant and product is at its lowest found, in a cell of its own with the whole layer. But SiH3Cl* was sought by landing the free molecule, so a lower form may lie behind a barrier. A path may pass through such a form, and the values still count from the given one.", "the_layer_alone_in_rev-vdW-DF2": {"copies_by_their_bonds": {"Cl to 1 Si": 8, "Cl to 2 Ir": 6}}, "search": "The learned potential PET-MAD began 18 scans and 40 guesses with the bonds half made, tried tops in 112 further arrangements of the spectators, and refined the lowest. DFT tried 2 of its lowest paths, and a lower one may exist. Moves between sites, of the spectators too, are taken to be faster than the step.", "known_errors": ["Against 15 barriers of small molecules on Ru, Rh, Ir and NiAl, derived from measurements (three are those of functionals that match molecular beams, one of them RPBE), the mean absolute error was 0.41 eV (46% of the mean size) in rev-vdW-DF2, 0.50 (55%) in r²SCAN+rVV10, 0.35 (39%) in optB88-vdW and 0.16 (18%) in RPBE. On average rev-vdW-DF2 put the 7 from the gas 0.56 eV (77%) too low, the 5 splittings on the surface 0.29 eV (31%) too low and the 3 recombinations 0.28 eV (22%) too high. In rev-vdW-DF2, 29 differences between them of over 0.2 eV (0.87 on average) were 58% off, and 86% had the right sign. So rev-vdW-DF2 missed our pass mark (0.2 eV and 25%, with differences under 50% off and 85% right in sign). RPBE met it. Trends between faces are barely tested. No measured case had a halogen, a precursor or a large ligand, or was on Mo or a silicide.", "That check is of clean faces. Among spectators only two values were checked, water's binding among O on Ru and CO's barrier to burning among O on Rh (with 0.44 of a layer, against the measured 0.5), and the mean absolute error was 0.18 eV (20% of the mean size) in rev-vdW-DF2, 0.33 (37%) in r²SCAN+rVV10, 0.18 (21%) in optB88-vdW and 0.27 (30%) in RPBE. These are too few for a pass.", "A lower arrangement may exist. A fragment that is no step's reactant has seldom had such a start.", "Of 161 random states and tops on covered faces, a search twice as long from another seed found one lower by over 0.1 eV for 29 (18%), by 1.12 eV at most, and only a higher one for 25. It found one for 1 of the 2 that had none.", "In 14 random cases with no spin in the narrower cells, VASP's r²SCAN+rVV10 gave the saddles' heights over their two ends within 0.008 eV of this program's on average (1.0% of their mean size), and 0.04 eV at worst."], "outcome": "The top is a saddle that was converged on DFT's forces, with a negative curvature along its mode. DFT relaxations from its two sides gave the structures before and after it. Those could stop at 0.05 eV/Å, so either may be a shelf and no true minimum.", "top_above_the_reactants_eV": {"covered": {"rev-vdW-DF2": 1.74, "r²SCAN+rVV10": 2.18, "optB88-vdW": 1.65, "RPBE": 2.74, "range": "1.09 eV, 52% of their mean size (0.53 eV without RPBE)"}}, "top_above_the_free_molecule_eV": {"covered": {"rev-vdW-DF2": 1.48, "r²SCAN+rVV10": 1.86, "optB88-vdW": 1.31, "RPBE": 3.02, "range": "1.71 eV, 89% of their mean size (0.55 eV without RPBE)", "signs": "agree"}}, "top_above_the_products_eV": {"covered": {"rev-vdW-DF2": 2.3, "r²SCAN+rVV10": 2.9, "optB88-vdW": 1.9, "RPBE": 2.1, "range": "1.00 eV, 43% of their mean size (1.00 eV without RPBE)"}}, "reaction_energy_eV": {"covered": {"rev-vdW-DF2": -0.56, "r²SCAN+rVV10": -0.72, "optB88-vdW": -0.25, "RPBE": 0.64, "range": "1.36 eV, 251% of their mean size (0.47 eV without RPBE)", "signs": "differ, but only by RPBE's"}, "clean": {"rev-vdW-DF2": -1.65, "r²SCAN+rVV10": -1.96, "optB88-vdW": -1.47, "RPBE": -1.52}}, "rates": {"about": "By transition-state theory, at kT/h over the highest in free energy of the top and the two sides, with no tunnelling, diffusion or count of equivalent paths. Where two fragments meet, a constant is per site, and is to be multiplied by both coverages. The adsorbate's atoms vibrate harmonically on a rigid slab, with imaginary modes and those under 50 cm⁻¹ raised to that, which understates the entropy of what is loosely bound. They leave out the layer's own vibrations and the entropy of its arrangements.", "°C": [200, 300, 400], "forward": {"rev-vdW-DF2_zero_point_change_to_the_top_eV": -0.04, "rev-vdW-DF2_prefactor_over_the_top_at_300_°C_per_s": "3.4e+11", "log10_rate_constant_per_s": {"rev-vdW-DF2": [-6.6, -3.4, -1.2], "r²SCAN+rVV10": [-11.3, -7.3, -4.4], "optB88-vdW": [-5.6, -2.6, -0.5], "RPBE": [-17.2, -12.2, -8.6], "range": [11.6, 9.6, 8.1], "range_without_RPBE": [5.7, 4.7, 3.9]}}, "backward": {"rev-vdW-DF2_zero_point_change_to_the_top_eV": -0.03, "rev-vdW-DF2_prefactor_over_the_top_at_300_°C_per_s": "3.3e+13", "log10_rate_constant_per_s": {"rev-vdW-DF2": [-10.7, -6.4, -3.4], "r²SCAN+rVV10": [-17.1, -11.7, -7.9], "optB88-vdW": [-6.5, -2.9, -0.4], "RPBE": [-8.6, -4.7, -1.9], "range": [10.6, 8.8, 7.5], "range_without_RPBE": [10.6, 8.8, 7.5]}}, "from_the_gas": {"about": "Of an ideal gas that is trapped at every collision, and then either leaves or takes this step, on 15 sites a nm². It assumes a free way to where the path begins, which may be a ready hole in the layer, so the real chance may be orders of magnitude lower.", "collisions_per_site_and_s_at_10_Pa": [9900.0, 9000.0, 8300.0], "log10_chance_per_collision_if_the_way_in_is_free": {"rev-vdW-DF2": [-19.8, -16.9, -14.8], "r²SCAN+rVV10": [-23.8, -20.2, -17.6], "optB88-vdW": [-18.0, -15.4, -13.5], "RPBE": [-36.2, -30.4, -26.3], "range": [18.2, 15.0, 12.8], "range_without_RPBE": [5.8, 4.8, 4.1]}}}, "in_rev-vdW-DF2": {"apart": {"SiH3Cl*": "it lies clear of the slab", "Cl*": "Cl to 1 Si", "SiH3*": "Si to 2 Ir; H to 1 Ir"}, "along_the_path": {"before": {"eV_against_the_top_on_the_structures_mesh": -1.1, "parting_Si1–Cl5_Å": 2.04, "bonded": "H to 1 Si"}, "top": {"eV_against_the_top_on_the_structures_mesh": 0.0, "parting_Si1–Cl5_Å": 2.42, "bonded": "Si to 1 Si; Cl to 1 Ir"}, "after": {"eV_against_the_top_on_the_structures_mesh": -0.81, "parting_Si1–Cl5_Å": 3.27, "bonded": "Si to 1 Si; Cl to 2 Ir"}}, "at_the_top": {"bonds_to_the_slab_Å": {"Si1–Si(s)": [2.72], "Cl5–Ir(s)": [2.56]}, "own_bonds_Å": {"Si1–H2": 1.49, "Si1–H3": 1.5, "Si1–H4": 1.49, "Si1–Cl5": 2.42}, "bader_charge_e": 0.02, "bader_charges_e": {"Si1": 2.31, "H2": -0.61, "H3": -0.59, "H4": -0.61, "Cl5": -0.48}, "work_function_eV": {"the_layer_alone": 5.97, "with_it": 5.72}, "wavenumbers_cm-1": "224i 86 112 134 171 193 231 476 523 815 852 934 2098 2158 2199", "to_the_nearest_spectators_Å": ["H3–Cl(l) 2.83", "H2–Cl(l) 2.95", "Si1–Cl(l) 3.31"], "structure_Å": "Si1 0.00 0.00 2.58; H2 -0.34 -1.44 2.70; H3 -1.17 0.93 2.58; H4 0.89 0.40 3.71; Cl5 2.03 0.14 1.26; Si(s) -0.52 -0.12 -0.09; Ir(s) 1.51 1.02 -1.09; Cl(l) -2.33 3.03 1.08; Cl(l) -2.82 -2.92 2.11; Cl(l) 0.99 3.13 2.13"}}, "notes": ["On the clean face's lowest proposed path DFT found no saddle, as it only falls towards the products, so there is no top to compare.", "In RPBE the reactant lies above the free molecule at this structure, so barriers and rates from that state mean little there."], "doubts": ["Some of these results are doubtful; see the notes after them."], "notes_on_the_results": {"doubts": ["In rev-vdW-DF2 4 of 5 starts of SiH3Cl* on the clean face didn't stay as they were. The lowest of those became SiH2* + Cl* + H*, 1.95 eV below the given state, which may be short-lived.", "In rev-vdW-DF2 2 of 5 starts of SiH3* on the clean face didn't stay as they were. The lowest of those became SiH2* + H*, 0.30 eV below the given state, which may be short-lived."]}, "run_times": ["a search for a fragment's layers with the learned potential PET-MAD (120 atoms): 4,595 s on 16 vCPUs (AMD EPYC).", "anneals by molecular dynamics, and relaxations with a learned potential, and not DFT (110 atoms): 106 s on one shared H100.", "relaxations with a learned potential, and not DFT (110 atoms): 1 s on one shared H100.", "rev-vdW-DF2 relaxation of a slab in our DFT code, 5 runs (110 atoms): 91 to 169 s each on 16 vCPUs (AMD EPYC).", "rev-vdW-DF2 single point on a slab in our DFT code, with a search for lower electronic states, 4 runs (110 to 115 atoms): 48 to 576 s each on 16 vCPUs (AMD EPYC, Intel Xeon).", "a search for a fragment's poses with the learned potential PET-MAD (101 atoms): 256 s on 16 vCPUs (Intel Xeon).", "a search for a step's saddles with the learned potential PET-MAD, 2 runs (101 to 115 atoms): 2,669 to 2,793 s each on 16 vCPUs (Intel Xeon).", "a search for a fragment's poses among spectators with the learned potential PET-MAD (115 atoms): 213 s on 16 vCPUs (AMD EPYC).", "rev-vdW-DF2 search for a saddle and its ends in our DFT code, with the learned potential PET-MAD choosing the steps (115 atoms): 1,273 s on 16 vCPUs (Intel Xeon).", "r²SCAN+rVV10 single point on a slab in our DFT code, with a search for lower electronic states, 2 runs (110 to 115 atoms): 220 to 424 s each on 16 vCPUs (Intel Xeon).", "optB88-vdW single point on a slab in our DFT code, with a search for lower electronic states, 2 runs (110 to 115 atoms): 37 to 41 s each on 16 vCPUs (AMD EPYC).", "RPBE single point on a slab in our DFT code, with a search for lower electronic states, 2 runs (110 to 115 atoms): 31 to 45 s each on 16 vCPUs (AMD EPYC, Intel Xeon).", "rev-vdW-DF2 force constants of an adsorbate by finite differences in our DFT code (115 atoms): 500 s on 16 vCPUs (AMD EPYC)."]}